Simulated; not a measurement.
{"title": "HF breaking the Si–O back bond of (*O)₂SiF₂, with H₂O as the proton's relay, on α-quartz SiO₂(10-10) with 7.6 vicinal silanols per nm² (after 1 HF)", "sort": "cleavage of a back bond", "process": "chemical etching, by neutral molecules or atoms in a vacuum, with no ions, light or solvent", "equation": "(*O)₂SiF₂ + HF(g) + H₂O(g) → (*O)SiF₃ + *OH + H₂O(g)", "notation": "A star marks an atom that is bound to the rest of the solid, a dot a dangling bond, and (g) one molecule or atom in the gas.", "surface": "α-quartz SiO₂(10-10) with 7.6 vicinal silanols per nm². On the reacting Si atom, F took the place of OH. The surface had already been through (*O)₃SiF + HF(g) → (*O)₂SiF₂ + *OH. Each earlier step gave the lowest such product that a search found, whatever its barrier.", "molecules": ["HF, hydrogen fluoride", "H₂O, water"], "series": [{"series": "A molecule breaks one of a surface atom's bonds (the etchant: HF; the surface: α-quartz SiO₂(10-10) with 7.6 vicinal silanols per nm²; the site: 1; the bond: to *O (a back bond); the atom's end groups: F₂; the atom's bonds to the solid: 2; the earlier steps: 1 × HF)", "what_changes": "the proton's relay", "here": "H₂O"}, {"series": "A molecule breaks one of a surface atom's bonds (the etchant: HF; the proton's relay: H₂O; the atom's end groups: F₂; the atom's bonds to the solid: 2; the earlier steps: 1 × HF; the kind of bond: one to the solid)", "what_changes": "the surface and its site, and where an atom has unlike bonds the one that breaks", "here": "α-quartz SiO₂(10-10) with 7.6 vicinal silanols per nm²; site 1; (*O)₂SiF₂; bond to *O (a back bond)"}, {"series": "A molecule breaks one of a surface atom's bonds (the etchant: HF; the proton's relay: H₂O; the surface: α-quartz SiO₂(10-10) with 7.6 vicinal silanols per nm²; the site: 1; the atom's end groups at first: F; the kind of bond: one to the solid; the earlier steps' gas: HF)", "what_changes": "the number of earlier steps on that atom", "here": "1, (*O)₂SiF₂, bond to *O (a back bond)"}], "method": {"slab": "The slab was cut from the bulk crystal, with six planes of Si. Its lowest layers are held at the bulk's places, and their cut bonds are capped with OH. Its top was annealed with the learned potential PET-MAD-S 1.6, and r²SCAN+rVV10 then chose among several forms. For this record DFT relaxed all but the 50 held atoms of the slab's 121 (Si₃₀H₂₀O₆₉F₂), in a periodic cell of 11.12 by 11.80 Å at 85° (1.31 nm²) that is 25 Å high. The cell's sides and the held atoms' places were set beforehand, with our DFT code, another plane-wave PAW code.", "dft": "Plane-wave PAW DFT in VASP 6.6.1, with a cutoff of 500 eV, the Γ point alone, Gaussian smearing of 0.01 eV and a dipole correction. Each gas is one molecule in a box, at the same cutoff. The PAW datasets are VASP's F_GW_new, H_GW, O_GW_new and Si, whose projectors are applied in real space on slabs. Structures were converged on r²SCAN+rVV10's own forces, to 0.03 eV/Å unless a doubt says otherwise, by our optimiser, in which a learned potential only chooses the next point. Each energy is then a single point from a fresh start, with its total moment held at a whole number. Where a closed shell on a slab had orbitals that polarise easily, or a narrow gap, a start with opposed moments was tried too, and a triplet if that won, if the gap was narrow or, in r²SCAN+rVV10, if one atom had filled and empty levels close together. A molecule with a small gap was tried at other total moments. Other methods began from r²SCAN+rVV10's moments, and on a slab kept an open shell's total. The lowest state is given, and that search can miss a lower one. The values in HSE06-D3(BJ), rev-vdW-DF2 and RPBE are such single points on r²SCAN+rVV10's structures, and not those methods' own minima or saddles. RPBE has no dispersion term, so can put a state that dispersion binds, as it does a large adsorbed molecule, far too high. Short launches in RPBE start each run, seed its spins, and print the charges of r²SCAN+rVV10's orbitals, which they then hold still. Their energies and forces, of which VASP can warn, aren't used. HSE06's exact exchange is on VASP's coarser grid (PRECFOCK = Fast), which by an estimate puts about 1% of such cases off by 0.02 to 0.05 eV, or over 10% of a small value.", "search": "Paths were searched with the potential PET-MAD (PET-MAD-S 1.6, learned from r²SCAN without spin), with D3(BJ) added. From 2 choices of reacting atoms it relaxed 230 poses with the bonds half made, tried to climb from 33 of them to saddles, and drove the bonds from 16 other starts, and found 8 paths, repeats included. 5 of the lowest paths were then tried in DFT. Each saddle has a negative curvature in DFT, and was followed down on both sides. A lower path, or another reaction altogether, may exist. Any barrier between the gas and the path's start wasn't searched for in DFT. Beside those counts, a second search from 40 new starts, with another learned potential, offered DFT two further paths. The lowest product was also sought by a second search, from new starts. Adsorbed forms were then sought again, by 236 relaxations on PET-MAD, this time also keeping those in which a proton passes to a base. DFT relaxed none of the new forms. ", "clusters": "A value “on a cluster” is the slab's in HSE06-D3(BJ), plus the named method's less HSE06-D3(BJ)'s on H7F3O3Si2, which is cut from each structure around the reacting atoms, with H on its 4 cut bonds. A gas is its own cluster. Those runs are PySCF's, all-electron and scalar-relativistic (X2C), with density fitting and no counterpoise correction. The functionals are in x2c-TZVPPall with added diffuse functions, and the VV10 and rVV10 terms are evaluated on densities that were converged without them. CCSD(T) is on restricted Hartree–Fock orbitals in x2c-TZVPPall, with a frozen core, and without the empty natural orbitals that MP2 and HSE06 hardly fill. MP2 adds those orbitals and the step to x2c-QZVPPall with diffuse functions, without extrapolating. Whatever the cluster leaves out, such as most of a molecule's binding by dispersion, stays the hybrid's. In six steps of deposition, ωB97M-V's values on a cluster lay a mean 0.07 eV (6%) from its values on the whole slab in our DFT code, mostly binding more, and 0.19 eV (25%) for one adsorption.", "zero_point_terms": "They are harmonic, from the vibrations of 15 atoms at and around the reacting bonds, with all the others held. DFT's are from central differences of 0.03 Å, which soften the turning of an X–H, so that a free H₂'s or HF's reads up to about 200i cm⁻¹. "}, "known_errors": ["Where 17 saddles from the same search were set against experiments, mostly for small molecules on silicon and metals, r²SCAN+rVV10's energy from the gas was off by 0.38 eV on average (70% of their mean size), and too low in 16. Against seven measured activation energies of eliminations from silanes, halodisilanes and germanes in the gas, r²SCAN+rVV10 with zero-point terms was off by 0.18 eV on average (8%), and missed our mark on the changes between like reactions (0.28 eV off, or about 100% of their mean size). On those molecules ωB97M-V (7%) and CCSD(T) (5%) met our marks. The highest step of one atom's removal didn't predict the measured activation energies of eight whole etches of Si and SiO₂, and missed our mark. Three of those, all by halogens or their atoms, had a stage for which no path to a stable product was found, and the other five were off by 0.8 eV on average (about 80%). These checks, and any counts of repeated searches, are from calculations in our DFT code, another code. The quickest 26 of 28 steps that were searched afresh in both codes had the same sort of outcome, though in one a search found only a part of the path. Their r²SCAN+rVV10 barriers and other energies differed by a mean 0.018 eV (under 2%), and by at most 0.05 eV but for two reaction energies (0.13 and 0.28 eV), whose searches probably found different products. The other 2 weren't compared.", "In a random 44 steps with a whole barrier, a harder search from another seed moved that by a mean 0.04 eV (3%), and lowered no highest saddle by over 0.05 eV, but in two it found only a barrier 0.3 or 0.5 eV (5 or 48%) higher. Of eight with a partial or stray path, it lowered one by 1.05 eV (75% of those barriers' mean). Of 11 with no barrier, it gave a saddle in one. ", "Energies are electronic ones, extrapolated to no smearing, with no zero-point, thermal or entropy terms and no spin–orbit coupling. They hold for this slab and coverage, and the slab's size wasn't varied for this case.", "A lower adsorbed form may still lie nearby. ", "A surface that earlier steps prepared may not be in its lowest form. "], "reacting_bonds": {"mechanism_searched": "The reacting Si atom gains F, and the O atom from which it parts gains H. The proton goes by way of H₂O, which takes it and gives up one of its own.", "site_and_mechanism": "by a relay", "bonds_to_form": ["Si71–F122", "O124–H123", "O77–H125"], "bonds_to_break": ["F122–H123", "O124–H125", "Si71–O77"]}, "outcome": "Three saddles were found on the path. The step's largest rise is from the adsorbed complex to the products apart. On the way other bonds change, and later change back (in intermediate 1, O112–H126 formed, and O124–H126 parted). A proton is held on the way by the surface's own O, so the surface helps this path as a base or a relay would. ", "values": [{"quantity": "barrier", "definition": "The energy of saddle 1 less that of the adsorbed complex. It's the path's largest rise from a minimum to a later saddle. The path itself starts 0.13 eV above the latter, and no barrier between those two was calculated.", "eV": {"r²SCAN+rVV10": 0.81, "CCSD(T) on a cluster": null, "HSE06-D3(BJ)": 1.05, "rev-vdW-DF2": 0.89, "RPBE": 1.34, "ωB97M-V on a cluster": null}, "agreement": "The slab's 3 methods with dispersion span 0.24 eV, or 30% of r²SCAN+rVV10's value.", "zero_point_term_to_add_eV": {"r²SCAN+rVV10": -0.04}}, {"quantity": "saddle's energy from the gas", "definition": "The energy of saddle 1 less that of the reactants apart. It's negative where the saddle lies below the gas's level.", "eV": {"r²SCAN+rVV10": -0.51, "CCSD(T) on a cluster": null, "HSE06-D3(BJ)": -0.18, "rev-vdW-DF2": -0.37, "RPBE": 0.53, "ωB97M-V on a cluster": null}, "agreement": "The slab's 3 methods with dispersion agree on the sign, and span 0.33 eV, or 65% of r²SCAN+rVV10's value. RPBE, without dispersion, has the opposite sign to r²SCAN+rVV10.", "zero_point_term_to_add_eV": {"r²SCAN+rVV10": 0.13}}, {"quantity": "reverse barrier", "definition": "The energy of saddle 1 less that of the path's end. It's the largest such rise on the way back from the path's end.", "eV": {"r²SCAN+rVV10": 0.18, "CCSD(T) on a cluster": null, "HSE06-D3(BJ)": 0.23, "rev-vdW-DF2": 0.13, "RPBE": 0.38, "ωB97M-V on a cluster": null}, "agreement": "The slab's 3 methods with dispersion span 0.10 eV, or 56% of r²SCAN+rVV10's value.", "zero_point_term_to_add_eV": {"r²SCAN+rVV10": -0.08}}, {"quantity": "largest rise", "definition": "Each method's own largest rise from one state to a later one, between the reactants and the products, among the states that it calculated. In r²SCAN+rVV10 it's from the adsorbed complex to the products apart. In r²SCAN+rVV10 its surface after the step lies 0.46 eV above the lowest product found, so a better way to the gas may need up to that much less.", "eV": {"r²SCAN+rVV10": 1.15, "CCSD(T) on a cluster": null, "HSE06-D3(BJ)": 1.23, "rev-vdW-DF2": 1.2, "RPBE": 1.34, "ωB97M-V on a cluster": null}, "agreement": "The slab's 3 methods with dispersion span 0.08 eV, or 7% of r²SCAN+rVV10's value.", "zero_point_term_to_add_eV": {"r²SCAN+rVV10": -0.07}}, {"quantity": "adsorption energy", "definition": "The energy of the adsorbed complex less that of the reactants apart. It's negative where the gas binds, before it reacts. Only places near the reacting sites were searched.", "eV": {"r²SCAN+rVV10": -1.32, "CCSD(T) on a cluster": -1.14, "HSE06-D3(BJ)": -1.24, "rev-vdW-DF2": -1.26, "RPBE": -0.81, "ωB97M-V on a cluster": -1.19}, "agreement": "The slab's 3 methods with dispersion agree on the sign, and span 0.08 eV, or 6% of r²SCAN+rVV10's value. RPBE, without dispersion, has the same sign as r²SCAN+rVV10.", "zero_point_term_to_add_eV": {"r²SCAN+rVV10": 0.17}}, {"quantity": "reaction energy", "definition": "The energy of the products apart less that of the reactants apart. It's negative where the step releases energy. The surface after was relaxed from this path's end, and may not be in its lowest form.", "eV": {"r²SCAN+rVV10": -0.17, "CCSD(T) on a cluster": null, "HSE06-D3(BJ)": -0.01, "rev-vdW-DF2": -0.06, "RPBE": 0.16, "ωB97M-V on a cluster": null}, "agreement": "The slab's 3 methods with dispersion agree on the sign, and span 0.16 eV, or 94% of r²SCAN+rVV10's value. RPBE, without dispersion, has the opposite sign to r²SCAN+rVV10.", "zero_point_term_to_add_eV": {"r²SCAN+rVV10": 0.1}}, {"quantity": "reaction energy to the lowest product found", "definition": "The same equation's energy, to the lowest product of a separate search over sites and conformers, which a learned potential proposed and DFT relaxed. No path to that product is given. This case's series take this value. Its route or site: by a relay. In it O65 is bonded to H125 and Si70; Si71 is bonded to F122, F119, F120 and O77; F122 is bonded to Si71; H125 is bonded to O65.", "eV": {"r²SCAN+rVV10": -0.63, "HSE06-D3(BJ)": -0.48, "rev-vdW-DF2": -0.56, "RPBE": -0.34}, "agreement": "The slab's 3 methods with dispersion agree on the sign, and span 0.15 eV, or 24% of r²SCAN+rVV10's value. RPBE, without dispersion, has the same sign as r²SCAN+rVV10."}, {"quantity": "reaction energy before anything leaves", "definition": "The energy of the path's end less that of the reactants apart.", "eV": {"r²SCAN+rVV10": -0.69, "CCSD(T) on a cluster": null, "HSE06-D3(BJ)": -0.41, "rev-vdW-DF2": -0.5, "RPBE": 0.15, "ωB97M-V on a cluster": null}, "agreement": "The slab's 3 methods with dispersion agree on the sign, and span 0.28 eV, or 41% of r²SCAN+rVV10's value. RPBE, without dispersion, has the opposite sign to r²SCAN+rVV10.", "zero_point_term_to_add_eV": {"r²SCAN+rVV10": 0.21}}, {"quantity": "desorption energy of what leaves", "definition": "The energy of the products apart less that of the path's end. It includes the surface's relaxation afterwards, and no barrier to it was searched for. In r²SCAN+rVV10 its surface after the step lies 0.46 eV above the lowest product found, so a better way to the gas may need up to that much less.", "eV": {"r²SCAN+rVV10": 0.53, "CCSD(T) on a cluster": null, "HSE06-D3(BJ)": 0.4, "rev-vdW-DF2": 0.44, "RPBE": 0.01, "ωB97M-V on a cluster": null}, "agreement": "The slab's 3 methods with dispersion agree on the sign, and span 0.13 eV, or 25% of r²SCAN+rVV10's value.", "zero_point_term_to_add_eV": {"r²SCAN+rVV10": -0.11}}], "rate_constants": {"about": "log₁₀ of rates in s⁻¹ over one saddle at one site, by harmonic transition-state theory. Each takes its method's energies, and r²SCAN+rVV10's quantum vibrations of the atoms that the zero-point terms cover, with those under 50 cm⁻¹ raised to that. The spread is that of the methods with dispersion. It isn't the whole error, since tunnelling, other paths, anharmonic motion and the other atoms' entropy are left out. None is given where a barrier is too low for the theory, or from a molecule that the method binds by under 3kT. They haven't been checked against measurements, and aren't rates of growth or etching.", "tables": [{"of": "From the adsorbed complex over saddle 1. The molecule can desorb instead, so this doesn't rank gases by how readily they react. The products lie above this saddle, so the whole step can be far slower.", "rates": [{"celsius": 25, "log10_per_second": {"r²SCAN+rVV10": -1.7, "HSE06-D3(BJ)": -5.8, "rev-vdW-DF2": -3.1, "RPBE": -10.6}, "spread_in_decades": 4.1}, {"celsius": 250, "log10_per_second": {"r²SCAN+rVV10": 3.7, "HSE06-D3(BJ)": 1.4, "rev-vdW-DF2": 2.9, "RPBE": -1.4}, "spread_in_decades": 2.3}, {"celsius": 600, "log10_per_second": {"r²SCAN+rVV10": 6.6, "HSE06-D3(BJ)": 5.2, "rev-vdW-DF2": 6.1, "RPBE": 3.5}, "spread_in_decades": 1.4}]}, {"of": "Backwards from the path's end over saddle 1. The molecule can desorb instead, so this doesn't rank gases by how readily they react.", "rates": [{"celsius": 25, "log10_per_second": {"r²SCAN+rVV10": 10.1, "HSE06-D3(BJ)": 9.2, "rev-vdW-DF2": 11.0, "RPBE": null}, "spread_in_decades": 1.8}, {"celsius": 250, "log10_per_second": {"r²SCAN+rVV10": 10.7, "HSE06-D3(BJ)": 10.2, "rev-vdW-DF2": 11.2, "RPBE": null}, "spread_in_decades": 1.0}, {"celsius": 600, "log10_per_second": {"r²SCAN+rVV10": 11.0, "HSE06-D3(BJ)": 10.7, "rev-vdW-DF2": 11.3, "RPBE": null}, "spread_in_decades": 0.6}]}]}, "notes": ["Where two minima follow each other on the path, the saddle between them wasn't located. They can differ in conformation or in bonding.", "No saddle was located between the path's start and intermediate 1. But a chain of 34 DFT points joins them, in steps of at most 0.45 Å for an atom and 0.15 Å for a bond, and in r²SCAN+rVV10 its top lies at -0.73 eV, against -0.51 eV for saddle 1.", "CCSD(T) on a cluster gave no energy for saddle 1, saddle 2, saddle 3, the path's end, the surface after the step and the leaving gas. That calculation wasn't run.", "ωB97M-V on a cluster gave no energy for saddle 1, saddle 2, saddle 3, the path's end, the surface after the step and the leaving gas. That calculation wasn't run."], "states": {"about": "All of these are r²SCAN+rVV10's, unless a key names another method. An atom's number is its place in the cell, and a bonded neighbour is any atom within about 1.3 times the sum of the covalent radii, which at a saddle can be a mere contact. Energies count from the surface before the step, with any arriving gas far away. An imaginary wavenumber is from DFT's curvature along a direction that the optimiser's model gave, so its size is roughly a lower limit. Stiff vibrations are the harmonic ones above 1300 cm⁻¹, of the atoms around the reacting bonds alone. A slab's gap and edges are those of the whole thin slab at its k-points, surface states and underside included, so they aren't the material's own. Where a molecule has no bound empty level, its LUMO is a state of its box. The dipole is the whole cell's, and is positive where its positive end is on top. Bader's charges are from VASP's smooth valence density, in basins that critic2 found, and in tests lay up to 0.23 e from those of our DFT code (about 6% of Si's, and 10% of H's). ", "in_order": [{"state": "the surface before the step", "is": "a minimum", "lengths_Å": {"Si71–O77": 1.6}, "stiff_vibrations_per_cm": [3337, 3423, 3594], "bonded_neighbours_Å": {"Si71": "F120 1.58, F119 1.58, O77 1.60, O65 1.60", "O77": "Si71 1.60, Si67 1.63"}, "bader_charges_e": {"Si71": 3.27, "O77": -1.62}, "gap_eV": {"r²SCAN+rVV10": 6.2, "HSE06-D3(BJ)": 7.31}, "band_edges_from_the_vacuum_eV": {"r²SCAN+rVV10": {"highest_filled": -8.29, "lowest_empty": -2.08}, "HSE06-D3(BJ)": {"highest_filled": -9.23, "lowest_empty": -1.92}}, "dipole_e_Å": -0.28, "angles_deg": {"Si71–O77–Si67": 130}}, {"state": "the first arriving gas", "is": "a molecule of HF", "lengths_Å": {"F122–H123": 0.92}, "stiff_vibrations_per_cm": [4055], "bonded_neighbours_Å": {"F122": "H123 0.92", "H123": "F122 0.92"}, "bader_charges_e": {"F122": -0.77, "H123": 0.77}, "homo_lumo_gap_eV": {"r²SCAN+rVV10": 9.72, "HSE06-D3(BJ)": 10.73}}, {"state": "the second arriving gas", "is": "a molecule of H₂O", "lengths_Å": {"O124–H125": 0.96}, "stiff_vibrations_per_cm": [1629, 3778, 3882], "bonded_neighbours_Å": {"O124": "H125 0.96, H126 0.96", "H125": "O124 0.96"}, "bader_charges_e": {"O124": -1.25, "H125": 0.62}, "homo_lumo_gap_eV": {"r²SCAN+rVV10": 7.19, "HSE06-D3(BJ)": 7.95}}, {"state": "the adsorbed complex", "is": "a minimum off the path, the lowest that was found with the gas whole, which may lie at another site", "energy_eV": -1.32, "lengths_Å": {"O124–H123": 1.45, "F122–H123": 1.0, "O124–H125": 0.98, "F122–H108": 1.6, "H125–O101": 1.74}, "stiff_vibrations_per_cm": [1639, 2650, 3186, 3361, 3399, 3605, 3825], "bonded_neighbours_Å": {"O101": "H106 0.97, Si66 1.63", "H108": "O103 0.99", "F122": "H123 1.00", "H123": "F122 1.00", "O124": "H126 0.96, H125 0.98", "H125": "O124 0.98"}, "bader_charges_e": {"O101": -1.49, "H108": 0.73, "F122": -0.81, "H123": 0.77, "O124": -1.27, "H125": 0.67, "sum over the atoms from the gas": 0.0}, "gap_eV": {"r²SCAN+rVV10": 6.18, "HSE06-D3(BJ)": 7.3}, "dipole_e_Å": -0.23}, {"state": "the path's start", "is": "a minimum", "energy_eV": -1.19, "lengths_Å": {"Si71–F122": 3.72, "O124–H123": 1.49, "O77–H125": 2.97, "F122–H123": 0.99, "O124–H125": 0.96, "Si71–O77": 1.6}}, {"state": "intermediate 1", "is": "a minimum", "energy_eV": -0.76, "lengths_Å": {"Si71–F122": 1.64, "O124–H123": 0.96, "O77–H125": 2.56, "F122–H123": 3.96, "O124–H125": 0.98, "Si71–O77": 1.72}, "other_bonds_since_the_reactants": "O112–H126 formed, and O124–H126 parted"}, {"state": "saddle 1", "is": "a saddle", "energy_eV": -0.51, "lengths_Å": {"Si71–F122": 1.63, "O124–H123": 0.97, "O77–H125": 1.32, "F122–H123": 2.68, "O124–H125": 1.14, "Si71–O77": 1.82}, "angles_deg": {"H123–F122–Si71": 96, "O77–Si71–F122": 85, "F122–H123–O124": 100, "H125–O124–H123": 109, "O124–H125–O77": 177, "Si71–O77–H125": 97}, "bonded_neighbours_Å": {"Si71": "F119 1.62, F122 1.63, F120 1.65, O65 1.66, O77 1.82", "O77": "Si67 1.64, Si71 1.82", "F122": "Si71 1.63", "H123": "O124 0.97", "O124": "H123 0.97, H126 1.04, H125 1.14", "H125": "O124 1.14"}, "bader_charges_e": {"Si71": 3.28, "O77": -1.55, "F122": -0.85, "H123": 0.66, "O124": -1.27, "H125": 0.66}, "gap_eV": {"r²SCAN+rVV10": 6.11, "HSE06-D3(BJ)": 7.23}, "dipole_e_Å": -0.01}, {"state": "intermediate 2", "is": "a minimum", "energy_eV": -0.56, "lengths_Å": {"Si71–F122": 1.61, "O124–H123": 0.96, "O77–H125": 1.05, "F122–H123": 2.9, "O124–H125": 1.5, "Si71–O77": 1.95}}, {"state": "saddle 2", "is": "a saddle", "energy_eV": -0.54, "lengths_Å": {"Si71–F122": 1.62, "O124–H123": 0.96, "O77–H125": 1.04, "F122–H123": 3.02, "O124–H125": 1.51, "Si71–O77": 1.97}, "angles_deg": {"H123–F122–Si71": 92, "O77–Si71–F122": 81, "F122–H123–O124": 89, "H125–O124–H123": 118, "O124–H125–O77": 171, "Si71–O77–H125": 97}, "stiff_vibrations_per_cm": [1534, 1605, 2473, 3191, 3423, 3613, 3701, 3821], "bonded_neighbours_Å": {"Si71": "F119 1.60, F122 1.62, F120 1.62, O65 1.65, O77 1.97", "O77": "H125 1.04, Si67 1.67, Si71 1.97", "F122": "Si71 1.62", "H123": "O124 0.96", "O124": "H123 0.96, H126 0.98", "H125": "O77 1.04"}, "bader_charges_e": {"Si71": 3.28, "O77": -1.53, "F122": -0.85, "H123": 0.64, "O124": -1.29, "H125": 0.68}, "gap_eV": {"r²SCAN+rVV10": 6.11, "HSE06-D3(BJ)": 7.25}, "dipole_e_Å": -0.07}, {"state": "intermediate 3", "is": "a minimum", "energy_eV": -0.58, "lengths_Å": {"Si71–F122": 1.62, "O124–H123": 0.96, "O77–H125": 1.03, "F122–H123": 3.17, "O124–H125": 1.54, "Si71–O77": 2.0}}, {"state": "saddle 3", "is": "a saddle", "energy_eV": -0.57, "lengths_Å": {"Si71–F122": 1.6, "O124–H123": 0.96, "O77–H125": 1.01, "F122–H123": 3.17, "O124–H125": 1.59, "Si71–O77": 2.19}, "angles_deg": {"H123–F122–Si71": 90, "O77–Si71–F122": 77, "F122–H123–O124": 85, "H125–O124–H123": 122, "O124–H125–O77": 170, "Si71–O77–H125": 93}, "stiff_vibrations_per_cm": [1404, 1592, 2861, 3135, 3465, 3585, 3648, 3834], "bonded_neighbours_Å": {"Si71": "F119 1.59, F120 1.59, F122 1.60, O65 1.63, O77 2.19", "O77": "H125 1.01, Si67 1.65, Si71 2.19", "F122": "Si71 1.60", "H123": "O124 0.96", "O124": "H123 0.96, H126 0.97", "H125": "O77 1.01"}, "bader_charges_e": {"Si71": 3.27, "O77": -1.51, "F122": -0.85, "H123": 0.66, "O124": -1.32, "H125": 0.69}, "gap_eV": {"r²SCAN+rVV10": 6.09, "HSE06-D3(BJ)": 7.23}, "dipole_e_Å": -0.11}, {"state": "the path's end", "is": "a minimum", "energy_eV": -0.69, "lengths_Å": {"Si71–F122": 1.58, "O124–H123": 0.96, "O77–H125": 1.0, "F122–H123": 2.72, "O124–H125": 1.68, "Si71–O77": 2.83}, "stiff_vibrations_per_cm": [1630, 3107, 3130, 3403, 3419, 3659, 3827], "bonded_neighbours_Å": {"Si71": "F120 1.57, F119 1.57, F122 1.58, O65 1.60", "O77": "H125 1.00, Si67 1.63", "F122": "Si71 1.58", "H123": "O124 0.96", "O124": "H123 0.96, H126 0.97", "H125": "O77 1.00"}, "bader_charges_e": {"Si71": 3.28, "O77": -1.52, "F122": -0.84, "H123": 0.64, "O124": -1.29, "H125": 0.7}, "gap_eV": {"r²SCAN+rVV10": 6.19, "HSE06-D3(BJ)": 7.32}, "dipole_e_Å": -0.08}, {"state": "the surface after the step", "is": "a minimum", "lengths_Å": {"Si71–F122": 1.58, "O77–H125": 0.97, "Si71–O77": 2.82}, "stiff_vibrations_per_cm": [3310, 3469, 3484, 3749], "bonded_neighbours_Å": {"Si71": "F120 1.57, F119 1.57, F122 1.58, O65 1.61", "O77": "H125 0.97, Si67 1.64", "F122": "Si71 1.58", "H125": "O77 0.97"}, "bader_charges_e": {"Si71": 3.28, "O77": -1.47, "F122": -0.84, "H125": 0.67}, "gap_eV": {"r²SCAN+rVV10": 6.21, "HSE06-D3(BJ)": 7.34}, "band_edges_from_the_vacuum_eV": {"r²SCAN+rVV10": {"highest_filled": -8.13, "lowest_empty": -1.92}, "HSE06-D3(BJ)": {"highest_filled": -9.08, "lowest_empty": -1.74}}, "dipole_e_Å": -0.1}, {"state": "the leaving gas", "is": "a molecule of H₂O", "lengths_Å": {"O124–H123": 0.96}, "stiff_vibrations_per_cm": [1630, 3778, 3882], "bonded_neighbours_Å": {"H123": "O124 0.96", "O124": "H123 0.96, H126 0.96"}, "bader_charges_e": {"H123": 0.61, "O124": -1.22}, "homo_lumo_gap_eV": {"r²SCAN+rVV10": 7.2, "HSE06-D3(BJ)": 7.96}}]}, "structures": {"about": "Positions in Å of the reacting groups and the atoms that hold them, with the vacuum along +z. The minima and saddles are r²SCAN+rVV10's. The slab is periodic in its plane, so two bonded atoms may be printed a cell apart.", "the path's start": "O65 2.44 9.18 13.66; Si67 5.25 7.20 13.54; Si71 3.69 9.40 14.64; O77 5.02 8.74 14.03; F119 3.40 8.65 16.01; F120 3.92 10.89 15.07; F122 6.21 11.04 16.83; H123 6.23 10.06 16.98; O124 6.38 8.59 17.07; H125 5.58 8.09 16.87; H126 7.05 8.33 16.40", "saddle 1": "O65 2.64 9.22 13.65; Si67 5.24 7.17 13.56; Si71 3.44 9.30 15.10; O77 4.94 8.57 14.36; F119 3.44 8.04 16.12; F120 2.19 10.00 15.93; F122 4.40 10.56 15.46; H123 6.13 9.17 16.98; O124 6.28 8.40 16.41; H125 5.64 8.50 15.48; H126 7.23 8.45 15.98", "saddle 2": "O65 2.59 9.21 13.71; Si67 5.26 7.16 13.55; Si71 3.33 9.37 15.17; O77 4.95 8.60 14.34; F119 3.44 8.10 16.14; F120 2.13 10.06 16.00; F122 4.35 10.60 15.42; H123 6.07 8.93 17.25; O124 6.24 8.33 16.52; H125 5.53 8.57 15.21; H126 7.19 8.41 16.26", "saddle 3": "O65 2.47 9.15 13.88; Si67 5.23 7.15 13.57; Si71 3.19 9.41 15.32; O77 4.96 8.60 14.32; F119 3.49 8.15 16.24; F120 2.04 10.07 16.21; F122 4.24 10.62 15.43; H123 6.07 8.87 17.34; O124 6.27 8.35 16.55; H125 5.52 8.60 15.17; H126 7.23 8.43 16.36", "the path's end": "O65 2.26 9.03 14.14; Si67 5.31 7.17 13.49; Si71 2.85 9.34 15.60; O77 5.13 8.70 14.05; F119 3.49 8.05 16.23; F120 1.76 9.82 16.63; F122 3.90 10.52 15.57; H123 6.15 9.86 16.94; O124 6.12 8.99 16.52; H125 5.51 8.85 14.96; H126 7.04 8.71 16.40"}, "run_times": ["search for the lowest product with the learned potential PET-MAD and D3(BJ), 3 runs (121 to 126 atoms): 443 to 834 s each on 16 vCPUs (AMD EPYC, Intel Xeon).", "relaxations with the learned potential PET-MAD and D3(BJ) (121 atoms): 605 s on 8 vCPUs (AMD EPYC).", "search for the step's paths with the learned potential PET-MAD and D3(BJ) (126 atoms): 11,710 s on 16 vCPUs (AMD EPYC).", "starts for a second search with the learned potential PET-MAD and D3(BJ) (126 atoms): 615 s on 8 vCPUs (AMD EPYC).", "searches for saddles and their ends with a learned potential, and not DFT (126 atoms): 73 s on one shared H100.", "single points on a second search's paths with the learned potential PET-MAD and D3(BJ) (126 atoms): 271 s on 4 vCPUs (AMD EPYC).", "first guesses at the step's saddles with the learned potential PET-MAD and D3(BJ) (123 atoms): 700 s on 16 vCPUs (AMD EPYC).", "relaxations with a learned potential, and not DFT (123 atoms): 66 s on one shared H100.", "checks of the proposed structures with the learned potential PET-MAD and D3(BJ) (123 atoms): 23 s on 8 vCPUs (Intel Xeon).", "search for adsorbed complexes with the learned potential PET-MAD and D3(BJ), 4 runs (126 atoms): 577 to 1,127 s each on 16 vCPUs (AMD EPYC).", "single points of a molecule or a capped cluster in HSE06-D3(BJ), ωB97M-V, r²SCAN+rVV10, in a triple-zeta basis, in PySCF, 4 runs (2 to 15 atoms): 10 to 97 s each on 8 vCPUs (AMD EPYC, Intel Xeon).", "CCSD(T) of a molecule or a capped cluster in a triple-zeta basis, with MP2 in a quadruple-zeta one, in PySCF, 3 runs (2 to 10 atoms): 6 to 121 s each on 8 vCPUs (AMD EPYC).", "CCSD(T) of a molecule or a capped cluster in a triple-zeta basis, with MP2 in a quadruple-zeta one, in PySCF (15 atoms): 492 s on 16 vCPUs (Intel Xeon)."]}